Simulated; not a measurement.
{"step": "CH3CCHCCH2* → CH2CCHCCH2* + H*", "face": "θ-CuAl₂(001)", "about": "Part of a network of reactions for the thermal atomic layer deposition of CuAl2 on itself. The slab was cut from the crystal at rev-vdW-DF2's lattice (a = 6.044, c = 4.870 Å), and is 7.1 Å thick, with its lowest 55% of atoms held and Al outermost. In rev-vdW-DF2 it had the lowest surface energy of 29 endings of 9 low-index faces that aren't polar, each in its smallest cell, at chemical potentials midway between those of the film's equilibria with its two neighbouring solids. In rev-vdW-DF2's tests of this slab with Cl, CO and an adatom, a finer k-mesh than the energies' moved an energy of adsorption by up to 0.07 eV (5.8%), a wider cell (where the site was the same) by 0.02 eV (1.8%), and more held layers by 0.10 eV (8.0%), where the percentages are of those energies' mean size. The film is taken to be this form of the crystal, though it may grow in another, or be amorphous.", "method": "Plane-wave PAW DFT in our DFT code. rev-vdW-DF2 made the structures and vibrations, from starts that learned potentials proposed, and r²SCAN+rVV10, optB88-vdW and RPBE are single points on those structures. optB88-vdW is close kin to rev-vdW-DF2, so their agreement shows little, and RPBE has no dispersion, so it binds large fragments too weakly. A star marks what is adsorbed. Each fragment is alone in its cell on a clean face, where a film that grows is crowded and rough. Energies are electronic, with no zero-point energy unless they say so. The slab is Al64Cu24, with its lowest 48 atoms held, in a cell of 1.46 nm² by 25 Å, with a dipole correction. Its k-mesh is 3×3 for structures and 3×3 for energies, which are extrapolated from a Gaussian smearing of 0.2 eV. Each energy had a search for lower electronic states. rev-vdW-DF2's also tested for a magnet, and the other methods have spin only where it found one. Wavenumbers are with the slab held still, so by the reduced mass the stretch of a bond to one of its atoms is too low, by up to about half where that atom is much the lighter. Reactants and products are each at their lowest found, and apart, from runs that aren't among those timed here. Atoms count as bonded within 1.22 times the sum of their covalent radii plus 0.1 Å, and hollows of different stacking aren't told apart.", "search": "The learned potential PET-MAD began 18 scans and 40 guesses with the bonds half made, and refined the lowest, which it also tried at 24 other places. Another learned potential climbed from 32 copies of the lowest tops. DFT tried 2 of the lowest paths, and a lower one may exist. Moves between sites and conformers are taken to be faster than the step. One calculator jumped between all these structures, which is the likely cause of any warning on its trajectory's energy.", "known_errors": ["Against 15 barriers of small molecules on Ru, Rh, Ir and NiAl, derived from measurements (three are those of functionals that match molecular beams, one of them RPBE), the mean absolute error was 0.41 eV (46% of the mean size) in rev-vdW-DF2, 0.50 (55%) in r²SCAN+rVV10, 0.35 (39%) in optB88-vdW and 0.16 (18%) in RPBE. On average rev-vdW-DF2 put the 7 from the gas 0.56 eV (77%) too low, the 5 splittings on the surface 0.29 eV (31%) too low and the 3 recombinations 0.28 eV (22%) too high. In rev-vdW-DF2, 29 differences between them of over 0.2 eV (0.87 on average) were 58% off, and 86% had the right sign. So rev-vdW-DF2 missed our pass mark (0.2 eV and 25%, with differences under 50% off and 85% right in sign). RPBE met it. Trends between faces are barely tested. No measured case had a halogen, a precursor or a large ligand, or was on Mo or a silicide.", "A random 162 steps were searched again on PET-MAD alone, about three times as hard and from another seed. In rev-vdW-DF2 its top was over 0.1 eV lower (about 14% of a typical barrier) in 24, and that much higher in 11. Only 10 of the lower ones were converged saddles that lead to the products, and those were at most 0.5 eV lower.", "As a test of the program alone, VASP made r²SCAN+rVV10 single points on the same structures for 1099 steps of smaller fragments without spin. Its barriers differed from our DFT code's by a mean 0.004 eV (0.6% of their mean size), and by at most 0.03."], "outcome": "The top is a saddle that was converged on DFT's forces, with a negative curvature along its mode. DFT relaxations from its two sides gave the structures before and after it. Those could stop at 0.05 eV/Å, so either may be a shelf and no true minimum.", "top_above_the_reactants_eV": {"rev-vdW-DF2": 1.03, "r²SCAN+rVV10": 1.08, "optB88-vdW": 1.03, "RPBE": 1.17, "range": "0.14 eV, 13% of their mean size (0.05 eV without RPBE)"}, "reaction_energy_eV": {"rev-vdW-DF2": 0.58, "r²SCAN+rVV10": 0.68, "optB88-vdW": 0.55, "RPBE": 0.72, "range": "0.17 eV, 27% of their mean size (0.13 eV without RPBE)", "signs": "agree"}, "rates": {"about": "By transition-state theory, at kT/h over the highest in free energy of the top and the two sides, with no tunnelling, diffusion or count of equivalent paths. Where two fragments meet, a constant is per site, and is to be multiplied by both coverages. The adsorbate's atoms vibrate harmonically on a rigid slab, with imaginary modes and those under 50 cm⁻¹ raised to that, which understates the entropy of what is loosely bound.", "°C": [200, 300, 400], "forward": {"rev-vdW-DF2_zero_point_change_to_the_top_eV": -0.16, "rev-vdW-DF2_prefactor_over_the_top_at_300_°C_per_s": "1.6e+12", "log10_rate_constant_per_s": {"rev-vdW-DF2": [2.9, 4.5, 5.7], "r²SCAN+rVV10": [2.4, 4.1, 5.4], "optB88-vdW": [2.9, 4.6, 5.7], "RPBE": [1.4, 3.3, 4.7], "range": [1.5, 1.3, 1.0], "range_without_RPBE": [0.5, 0.5, 0.3]}}, "backward": {"rev-vdW-DF2_zero_point_change_to_the_top_eV": 0.0, "rev-vdW-DF2_prefactor_over_the_top_at_300_°C_per_s": "7.7e+12", "log10_rate_constant_per_s": {"rev-vdW-DF2": [8.0, 8.9, 9.5], "r²SCAN+rVV10": [8.6, 9.3, 9.9], "optB88-vdW": [7.7, 8.6, 9.3], "RPBE": [8.0, 8.9, 9.5], "range": [0.9, 0.7, 0.6], "range_without_RPBE": [0.9, 0.7, 0.6]}}}, "in_rev-vdW-DF2": {"apart": {"CH3CCHCCH2*": "C to 1 Al (×2); C to 2 Al", "CH2CCHCCH2*": "C to 1 Al (×4); C to 2 Al", "H*": "H to 1 Al"}, "along_the_path": {"before": {"eV_against_the_top_on_the_structures_mesh": -1.03, "parting_C8–H10_Å": 1.1, "bonded": "C to 1 Al (×2); C to 2 Al"}, "top": {"eV_against_the_top_on_the_structures_mesh": 0.0, "parting_C8–H10_Å": 1.79, "bonded": "C to 1 Al (×2); C to 2 Al; H to 1 Al"}, "after": {"eV_against_the_top_on_the_structures_mesh": -0.34, "parting_C8–H10_Å": 3.6, "bonded": "C to 1 Al (×2); C to 2 Al; H to 1 Al"}}, "at_the_top": {"bonds_to_the_slab_Å": {"C1–Al(s)": [2.02], "C4–Al(s)": [2.04, 2.12], "C7–Al(s)": [1.99], "H10–Al(s)": [1.71]}, "own_bonds_Å": {"C1–C4": 1.52, "C4–C5": 1.42, "C5–C7": 1.41, "C7–C8": 1.39}, "bader_charge_e": -2.94, "bader_charges_e": {"C1": -0.62, "C4": -1.1, "C5": -0.07, "C7": -0.62, "C8": -0.05}, "work_function_eV": {"clean": 4.06, "with_it": 4.04}, "largest_move_of_a_slab_atom_Å": 0.37, "wavenumbers_cm-1": "623i 124 165 202 242 309 337 353 423 464 520 541 570 597 802 862 897 947 989 1024 1058 1179 1229 1249 1322 1374 1422 1481 2883 2914 2930 2976 3080", "structure_Å": "C1 0.00 0.00 1.99; H2 -0.82 0.48 2.55; H3 0.46 -0.76 2.65; C4 1.01 1.03 1.51; C5 2.10 1.43 2.33; H6 2.21 0.90 3.29; C7 3.02 2.45 2.02; C8 4.10 2.70 2.87; H9 4.59 3.68 2.88; H10 5.57 2.29 1.92; H11 4.29 2.08 3.75; Al(s) -0.79 -0.85 0.33; Al(s) 2.24 0.18 0.00; Al(s) 0.20 2.21 0.05; Al(s) 3.14 3.30 0.23; Al(s) 6.19 2.20 0.33"}}, "run_times": ["a search for a fragment's poses with the learned potential PET-MAD (99 atoms): 612 s on 16 vCPUs (AMD EPYC).", "a search for a step's saddles with the learned potential PET-MAD (99 atoms): 954 s on 16 vCPUs (AMD EPYC).", "rev-vdW-DF2 search for a saddle and its ends in our DFT code, with the learned potential PET-MAD choosing the steps (99 atoms): 1,006 s on 16 vCPUs (AMD EPYC).", "rev-vdW-DF2 relaxation of a slab in our DFT code (88 atoms): 45 s on 16 vCPUs (AMD EPYC).", "rev-vdW-DF2 single point on a slab in our DFT code, with a search for lower electronic states, 3 runs (88 to 99 atoms): 29 to 346 s each on 16 vCPUs (AMD EPYC).", "r²SCAN+rVV10 single point on a slab in our DFT code, with a search for lower electronic states, 2 runs (88 to 99 atoms): 112 to 200 s each on 16 vCPUs (AMD EPYC).", "optB88-vdW single point on a slab in our DFT code, with a search for lower electronic states, 2 runs (88 to 99 atoms): 32 to 37 s each on 16 vCPUs (AMD EPYC).", "RPBE single point on a slab in our DFT code, with a search for lower electronic states, 2 runs (88 to 99 atoms): 34 to 56 s each on 16 vCPUs (AMD EPYC).", "searches for saddles and their ends with a learned potential, and not DFT (99 atoms): 20 s on one shared H100.", "rev-vdW-DF2 force constants of an adsorbate by finite differences in our DFT code, 2 runs (99 atoms): 894 to 898 s each on 16 vCPUs (AMD EPYC)."]}